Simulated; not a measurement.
{"formula": "C11H14ClNO3S", "space_group": "P-1", "property": "orbital make-up of the electronic states", "method": {"name": "r²SCAN+rVV10, with Löwdin's projections of the states", "program": "our DFT code", "known_error": "In our tests on 61 crystals, our DFT code and VASP agreed within 0.05 eV on a centre and 1 point on a share nine times in ten, but another choice of orbitals often changes a share by 10 to 60% of itself, and typically moves a centre by 0.1 eV, or by 0.3 for an early metal's d and 0.7 for a metal's p."}, "notes": ["Our DFT code projects the states on free atoms' orbitals, made orthogonal by Löwdin's method, and our own script averages over energy, so counts and shares are approximate.", "A shell's centre is the mean energy of the middle 80% of its filled states, over all its element's atoms, and its marks are the means around their 10% and 90% points. Its count includes its share of the bonds, so a formally empty shell has one too.", "Energies are from the valence-band top, and states are counted down to −12 eV. A shell may have gaps between its marks, so its centre is a mean and needn't be a level. Weight in a distant band can pull a mark far out, and the centre too.", "The shares of the highest filled and the lowest empty state are means over any states that are degenerate with them. Those within 0.3 eV can differ, since a flatter band nearby can outweigh that state.", "The rest of the states lies in shells that aren't named, such as most elements' outer s, or in no orbital, as between the atoms.", "The remaining notes are on the crystal's structure and ground state.", "In a crystal of molecules, the gap in r²SCAN+rVV10 was typically 35 to 45% narrower than by G₀W₀ in our tests."], "caution": "Some of these results are doubtful; see the notes after them.", "structure": {"cell": {"a": 5.782, "b": 10.613, "c": 10.796, "alpha": 67.03, "beta": 80.3, "gamma": 87.93}, "sites": [["C", "2i", 0.0073, 0.0891, 0.2903], ["C", "2i", 0.0073, 0.7059, 0.6668], ["C", "2i", 0.0983, 0.788, 0.7212], ["C", "2i", 0.1397, 0.6793, 0.0947], ["C", "2i", 0.1891, 0.2525, 0.3959], ["C", "2i", 0.2049, 0.0471, 0.352], ["C", "2i", 0.2973, 0.131, 0.4043], ["C", "2i", 0.3924, 0.6858, 0.1196], ["C", "2i", 0.438, 0.2828, 0.0139], ["C", "2i", 0.4189, 0.7964, 0.1749], ["C", "2i", 0.4442, 0.5459, 0.2226], ["H", "2i", 0.0098, 0.66, 0.1865], ["H", "2i", 0.0924, 0.6114, 0.6734], ["H", "2i", 0.1039, 0.778, 0.0179], ["H", "2i", 0.1181, 0.6001, 0.056], ["H", "2i", 0.1884, 0.5722, 0.3743], ["H", "2i", 0.2504, 0.7561, 0.7708], ["H", "2i", 0.2842, 0.9509, 0.3594], ["H", "2i", 0.2565, 0.2799, 0.9996], ["H", "2i", 0.2921, 0.782, 0.2668], ["H", "2i", 0.3903, 0.8964, 0.0974], ["H", "2i", 0.4527, 0.1036, 0.4515], ["H", "2i", 0.4052, 0.203, 0.8009], ["H", "2i", 0.4767, 0.1826, 0.0872], ["H", "2i", 0.4558, 0.3589, 0.0567], ["O", "2i", 0.1181, 0.3619, 0.5787], ["O", "2i", 0.4184, 0.5332, 0.8036], ["O", "2i", 0.5234, 0.3068, 0.5028], ["N", "2i", 0.3137, 0.5103, 0.3526], ["S", "2i", 0.2966, 0.3532, 0.4715], ["Cl", "2i", 0.1145, 0.0153, 0.7733]], "relaxed_in": "r²SCAN+rVV10", "starting_structure": "a measured one from the Crystallography Open Database"}, "values": {"filled_shells": {"C 2p": {"electrons_per_atom": 2.9, "centre_eV": -4.2, "lower_mark_eV": -8.9, "upper_mark_eV": -1.0}, "H 1s": {"electrons_per_atom": 0.7, "centre_eV": -5.17, "lower_mark_eV": -11.1, "upper_mark_eV": -2.2}, "O 2p": {"electrons_per_atom": 4.7, "centre_eV": -3.11, "lower_mark_eV": -6.5, "upper_mark_eV": -0.6}, "N 2p": {"electrons_per_atom": 4.1, "centre_eV": -5.37, "lower_mark_eV": -10.8, "upper_mark_eV": -1.0}, "S 3p": {"electrons_per_atom": 1.6, "centre_eV": -7.25, "lower_mark_eV": -10.8, "upper_mark_eV": -4.0}, "Cl 3p": {"electrons_per_atom": 5.1, "centre_eV": -2.7, "lower_mark_eV": -6.1, "upper_mark_eV": -0.9}}, "shares_within_0.3_eV_of_the_valence_band_top_percent": {"O 2p": 44, "C 2p": 36, "Cl 3p": 10, "N 2p": 5, "H 1s": 2, "the rest": 3}, "shares_within_0.3_eV_of_the_conduction_band_bottom_percent": {"C 2p": 78, "S 3p": 5, "O 2p": 5, "Cl 3p": 3, "N 2p": 1, "H 1s": 1, "the rest": 8}, "shares_of_the_highest_filled_state_percent": {"O 2p": 48, "C 2p": 32, "Cl 3p": 10, "N 2p": 4, "H 1s": 2, "the rest": 3}, "shares_of_the_lowest_empty_state_percent": {"C 2p": 77, "S 3p": 6, "O 2p": 5, "Cl 3p": 2, "H 1s": 1, "N 2p": 1, "the rest": 9}}, "ground_state": {"method": "r²SCAN+rVV10", "program": "our DFT code", "energy_above_hull_meV_per_atom": 219, "magnetic_order": "none"}, "notes_on_the_results": {"notes": ["What a shell has below the lowest energy that is counted, as in the 2s bands of N, O and F, is left out, so its count can be short. That limit may run through a band here, so the marks and centres of H 1s, N 2p and S 3p may depend on it.", "The remaining notes are on the crystal's structure and ground state.", "Its volume ends 8% smaller than in the measured structure from which it began. The calculation leaves out thermal and zero-point expansion."]}, "run_times": {"this_property": ["Our DFT code, r²SCAN+rVV10 single point with density of states (62 atoms, 45 k-points, 360-point k-mesh for the density of states): 2.4 min on 16 vCPUs (AMD EPYC)."]}}